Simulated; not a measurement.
{"formula": "InAl7N8", "space_group": "Cm", "property": "point defect", "of": {"defect": "interstitial H"}, "method": {"name": "DD-RSH-CAM supercell at one k-point, with the atoms relaxed from where r²SCAN left them after a search in PBEsol, and corrected for its size, with r²SCAN's changes of energy in a larger supercell of 128 atoms", "program": "VASP 6.6.1, with our DFT code for the band gap and the permittivities, and pydefect 0.10.1 for the correction", "known_error": "Hydrogen's levels were 0.13 eV from measured ones on average in eight semiconductors, though in wide gaps it came out deep where a shallow state is also seen; those tests had no larger supercell and no relaxation in the hybrid."}, "notes": ["Charges from +1 to −1 were calculated, in a supercell of 64 atoms whose images lie 9.8 Å apart. There, at one mean-value k-point, away from Γ, VASP relaxed 39 defect structures with PBEsol, and then, with r²SCAN, the best at each charge that the defect held. A relaxation stops, often at its first step in the second functional, once it is predicted to gain under 4 meV more in the first or 8 meV in the second, and that gain is counted. One that runs out of steps may have up to 50 meV left. The size correction (after Kumagai and Oba) uses a static permittivity of 8.2 to 9.5 by axis.", "Only its likeliest places were calculated, so a lower one may have been missed. Only the nearest neighbours are listed, so longer bonds may be left out.", "The remaining notes are on the crystal's structure and ground state.", "The gap in r²SCAN is typically 20 to 30% too narrow, by our tests."], "values": {"host_band_gap_eV": 5.28, "stable_charges": [1, -1], "transition_levels": [{"charges": "+1/-1", "above_valence_band_eV": 3.86, "below_conduction_band_eV": 1.42}]}, "structure": {"cell": {"a": 10.17, "b": 6.314, "c": 7.463, "beta": 132.77}, "sites": [["In", "2a", 0, 0, 0], ["Al", "2a", 0.0872, 0, 0.6678], ["Al", "2a", 0.5007, 0, 0.0077], ["Al", "2a", 0.5767, 0, 0.6676], ["Al", "4b", 0.2497, 0.2528, 0.5039], ["Al", "4b", 0.3372, 0.2498, 0.1753], ["N", "2a", 0.2086, 0, 0.0022], ["N", "2a", 0.277, 0, 0.6696], ["N", "2a", 0.6919, 0, 0.0059], ["N", "2a", 0.7505, 0, 0.6437], ["N", "4b", 0.0273, 0.2674, 0.1858], ["N", "4b", 0.4389, 0.2528, 0.5055]], "relaxed_in": "r²SCAN", "starting_structure": "an ordered model of a disordered alloy, made by putting other elements into a structure from the Materials Project or the Crystallography Open Database and relaxing it with the learned potential PET-OMat"}, "ground_state": {"method": "r²SCAN", "program": "our DFT code", "energy_above_hull_meV_per_atom": 46, "magnetic_order": "none"}, "notes_on_the_results": {"notes": ["VASP then relaxed the perfect cell and four of the defect's structures in DD-RSH-CAM, on the same lattice. The perfect cell's atoms moved by up to 0.01 Å, which gained 0.01 eV, and the defect's structures were given the same moves beforehand. The valence-band top is the perfect cell's highest level, moved by r²SCAN's step from its k-point to the true top. The gap of 5.28 eV is DD-RSH-CAM's by our DFT code on r²SCAN's structure, plus the 0.02 eV by which relaxing widened it at the cell's k-point. DD-RSH-CAM's share of exact exchange falls from 100% at short range to 22% at long range, which is the inverse of the crystal's electronic permittivity, and is half way between at 0.3 Å.", "With r²SCAN, VASP also relaxed the states that are stable or nearly so in a larger supercell, of 128 atoms whose images lie 12.0 Å apart, and corrected them likewise. That changed their energies by +0.01 eV at +1, −0.01 eV at 0 and +0.02 eV at −1. DD-RSH-CAM wasn't run in that cell, and its energies at those charges are given the same changes.", "As the Fermi level rises through the gap, the defect's charge goes from +1 to −1. (+1/−1) lies 3.86 eV above the valence-band top and 1.42 eV below the conduction-band bottom. It takes more than one electron at once (negative U), and there the charge 0 lies 1.35 eV higher.", "Counting from the valence-band top, the study from r²SCAN's energies, in HSE06's gap of 4.5 eV, has (+1/−1) at 3.22 eV. That puts (+1/−1) 1.31 eV below HSE06's conduction-band bottom.", "At a charge of +1, it has 1 N at 1.01 Å, and one Al atom has moved 0.9 Å away from it. At a charge of −1, it has 3 Al at 1.78 Å.", "The defect's own relaxation in DD-RSH-CAM gained 0.01 eV at +1, 0.01 eV at 0 and 0.01 eV at −1.", "From H₂ gas at 1000 K and 1 bar, whatever else that would form, H⁺ costs −1.63 eV with the Fermi level at the valence-band top."]}, "run_times": {"this_property": ["Our DFT code, r²SCAN DFPT permittivity and Born charges with their ground state (16 atoms, 63 k-points, 63-point k-mesh for the density and further k-points of its own for the field's response): 12 s on 16 vCPUs (AMD EPYC).", "Our DFT code, RPA@r²SCAN dielectric matrix at one q-point with its ground state (16 atoms, 4 k-points, 734 empty bands, 150 eV screening cutoff): 17 s on 16 vCPUs (AMD EPYC).", "Our DFT code, DD-RSH-CAM single point (16 atoms, 32 k-points): 27 s on 16 vCPUs (AMD EPYC).", "Our DFT code, r²SCAN single point (16 atoms, 63 k-points): 10 s on 4 vCPUs (AMD EPYC).", "Our DFT code, HSE06 single point (16 atoms, 32 k-points): 27 s on 16 vCPUs (AMD EPYC).", "Our DFT code, r²SCAN single point with band energies (16 atoms, 108 k-points, bands at 4 k-points): 10 s on 4 vCPUs (AMD EPYC).", "Our DFT code, r²SCAN DFPT Γ-point phonons, permittivity and Born charges with their ground state (16 atoms, 63 k-points, 63-point k-mesh for the density and further k-points of its own for the field's response): 34 s on 16 vCPUs (Intel Xeon).", "pydefect, finite-size charge corrections, 45 runs: 2 to 3 s each on 4 vCPUs, summing to 1.8 min.", "Its runs, timed or not, include those on the perfect crystal, and the semilocal search for the defect's structures."]}}